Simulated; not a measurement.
{"formula": "Cs2RbFeCl6", "space_group": "Fm-3m", "property": "relaxed structure and formation energy", "method": {"name": "r²SCAN+U+rVV10 (U = 2.5 eV on Fe)", "program": "dft", "known_error": "On oxides and halides with a U in our tests, it missed measured formation enthalpies by 0.03 eV per atom and volumes by 2% on average. Its competing phases and elements may have used any of our builds. Put on one zero, their energies agreed within 0.13 meV per atom in nine of ten, but about one magnetic run in fifty ended in another state."}, "notes": ["A learned potential took the relaxation's first steps, and DFT finished it. No distortion of lower symmetry was looked for, except any that an order of spins or orbitals brings, so the crystal may be unstable against one.", "The hull is built from a list of measured and predicted phases of these elements, in the same method. Most of those were relaxed by a learned potential and then loosely by DFT, which in a few left the potential's cell as it was.", "The energies of the metals with a U, and of O₂, F₂ and Cl₂, each have a shift that is fitted to measured formation enthalpies.", "The formation energy is relative to bcc Cs, bcc Rb, Fe's fitted energy and Cl₂'s fitted energy.", "Our list of phases has no other structure of this formula, so none was compared.", "Its gap is called direct or indirect in the zone of the magnetic cell, which is twice as large as the crystal's primitive cell and folds its bands.", "In our tests on five chlorides and bromides, the gap in r²SCAN with a U was up to 1.5 eV too narrow.", "r²SCAN+U+rVV10 can choose the wrong magnetic order, or give one to a crystal that really has none."], "structure": {"cell": {"a": 10.841}, "sites": [["Cs", "8c", 0.25, 0.25, 0.25], ["Rb", "4a", 0, 0, 0], ["Fe", "4b", 0.5, 0.5, 0.5], ["Cl", "24e", 0.2799, 0, 0]], "relaxed_in": "r²SCAN+U+rVV10 (U = 2.5 eV on Fe)", "before_relaxation": {"source": "a calculated one from the Open Quantum Materials Database", "space_group": "Fm-3m", "cell": {"a": 10.925}, "sites": [["Cs", "8c", 0.25, 0.25, 0.25], ["Rb", "4a", 0, 0, 0], ["Fe", "4b", 0.5, 0.5, 0.5], ["Cl", "24e", 0.2809, 0, 0]]}}, "values": {"formation_energy_eV_per_atom": -1.837, "energy_above_hull_meV_per_atom": 24, "band_gap_eV": 2.63, "gap_is_direct": true, "least_direct_gap_eV": 2.63, "density_g_per_cm3": 3.23, "volume_Å3_per_atom": 31.85, "magnetic_order": "antiferromagnetic", "kind_of_order_is_decided_in_this_method": true, "net_moment_μB_per_formula_unit": 0.0, "dimensions_of_bonding": 3, "is_polar": false, "nearest_neighbours_Å": {"Fe–Cl": 2.39, "Rb–Cl": 3.03, "Cs–Cl": 3.85}, "neighbours": {"Cs": "12 Cl at 3.85 Å [CsCl₁₂ cuboctahedron]", "Rb": "6 Cl at 3.03 Å [RbCl₆ octahedron]", "Fe": "6 Cl at 2.39 Å [FeCl₆ octahedron]", "Cl": "1 Fe at 2.39 Å, 1 Rb at 3.03 Å and 4 Cs at 3.85 Å"}, "lowest_mixture_of_other_formulas": [{"formula": "Cs3Fe2Cl9", "space_group": "P6_3/mmc", "share_of_atoms": 0.7, "formation_energy_eV_per_atom": -1.696, "structure_is_from": "the Materials Project"}, {"formula": "RbCl", "space_group": "Pm-3m", "share_of_atoms": 0.2, "formation_energy_eV_per_atom": -2.226, "structure_is_from": "the Materials Project"}, {"formula": "CsCl", "space_group": "Pm-3m", "share_of_atoms": 0.1, "formation_energy_eV_per_atom": -2.285, "structure_is_from": "the Materials Project"}], "energy_above_that_mixture_meV_per_atom": 24}, "notes_on_the_results": {"notes": ["The RbCl in the mixture lies 5 meV per atom below its usual form, which is in space group Fm-3m (COD 9009736).", "Occupations of the d shells' natural orbitals, out of 1 for each spin, with U = 2.5 eV on Fe: Fe, majority 1.00 × 5 and minority 0.33 × 2, 0.08 × 3."]}, "run_times": {"relaxation_and_ground_state": ["The learned potential PET-OMat, first guess at the structure, which DFT may not use (10 atoms): 6 s on 4 vCPUs (AMD EPYC).", "r²SCAN+U+rVV10 single point, 7 runs (spin-polarised): from 6 s (10 atoms, 3×3×3 k-mesh, light settings) to 17 s (20 atoms, 16 k-points, light settings) on 4 vCPUs (Intel Xeon), summing to 80 s.", "r²SCAN+U+rVV10 single point (20 atoms, 64 k-points, spin-polarised): 13 s on 16 vCPUs (Intel Xeon).", "r²SCAN+U+rVV10 relaxation (10 atoms, 3×3×3 k-mesh, spin-polarised, 5 steps): 21 s on 4 vCPUs (Intel Xeon).", "r²SCAN+U+rVV10 single point, 2 runs (10 atoms, 3×3×3 k-mesh): 15 s (light settings) and 29 s (spin-polarised) on 4 vCPUs (Intel Xeon).", "r²SCAN+U+rVV10 single point (20 atoms, 64 k-points, spin-polarised): 66 s on 16 vCPUs (Intel Xeon).", "r²SCAN+U+rVV10 single point with band energies, 2 runs (20 atoms, 64 k-points, spin-polarised): 19 s (bands at 9 k-points) and 23 s (bands at 26 k-points) on 16 vCPUs (Intel Xeon).", "Together these used 42 vCPU-minutes."]}}